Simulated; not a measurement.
{"formula": "FeSi2O6", "space_group": "C2/c", "property": "magnetic ground state among collinear orders", "method": {"name": "r²SCAN+U+rVV10 (U = 2.5 eV on Fe)", "program": "dft", "known_error": "On oxides and halides with a U in our tests, it told rightly whether a magnet has a net moment or is an antiferromagnet in 158 of 184, missed measured ordered moments by 0.3 μB on average, and gave an order to 10 of 11 that really have none. Its competing phases and elements may have used any of our builds. Put on one zero, their energies agreed within 0.13 meV per atom in nine of ten, but about one magnetic run in fifty ended in another state."}, "notes": ["The moments are spins alone, and a site's is that within a sphere whose radius is about 0.4 of its atom's shortest bond.", "A label such as O1 counts that element's sites, in the structure's order.", "In our tests on oxides, the gap in r²SCAN with a U missed measured ones by 0.5 eV on average, and was about as often too wide as too narrow."], "caution": "Some of these results are doubtful; see the notes after them.", "structure": {"cell": {"a": 5.144, "b": 9.06, "c": 18.385, "beta": 94.75}, "sites": [["Fe", "8f", 0.2329, 0.0783, 0.0001], ["Si", "8f", 0.1126, 0.4152, 0.6486], ["Si", "8f", 0.1275, 0.259, 0.148], ["O", "8f", 0.0586, 0.4319, 0.5596], ["O", "8f", 0.0688, 0.0508, 0.5563], ["O", "8f", 0.1474, 0.352, 0.8192], ["O", "8f", 0.15, 0.197, 0.3316], ["O", "8f", 0.1426, 0.2649, 0.0592], ["O", "8f", 0.1765, 0.4223, 0.1814]], "relaxed_in": "r²SCAN+U+rVV10 (U = 2.5 eV on Fe)", "starting_structure": "a calculated one from the Alexandria database"}, "values": {"magnetic_order": "antiferromagnetic", "kind_of_order_is_decided_in_this_method": true, "net_moment_μB_per_formula_unit": 0.0, "site_moments_μB": {"Fe": [3.32, -3.32], "O1": [0.05, -0.05], "O5": [0.04, -0.04]}, "list_of_orders": [{"order": "the ground state's order (spins opposed in all of the Fe–Fe pairs at 2.85 Å, all at 3.09 Å and all at 9.34 Å)", "energy_meV_per_magnetic_atom": -88}, {"order": "spins opposed in all of the Fe–Fe pairs at 2.85 Å, all at 3.09 Å and none at 9.34 Å", "energy_meV_per_magnetic_atom": -88}, {"order": "spins opposed in all of the Fe–Fe pairs at 2.85 Å, all at 3.09 Å and half at 9.34 Å", "energy_meV_per_magnetic_atom": -88}, {"order": "spins opposed in all of the Fe–Fe pairs at 2.85 Å, none at 3.09 Å and all at 9.34 Å", "energy_meV_per_magnetic_atom": -87}, {"order": "parallel spins", "energy_meV_per_magnetic_atom": 0}]}, "ground_state": {"method": "r²SCAN+U+rVV10", "program": "dft", "energy_above_hull_meV_per_atom": 95}, "notes_on_the_results": {"notes": ["By their coarse meshes of k-points, the list's energies can be several meV off.", "Spins are opposed in all of the Fe–Fe pairs at 2.78 Å and in all at 3.09 Å. The spins form alternating (1 1 −1) layers, 1.5 to 2.9 Å apart.", "This is the lowest state found from 23 collinear starts. The list's distances and energies, per Fe, are from rougher runs with fewer k-points, on the structure relaxed from parallel spins. With the two compared states relaxed and with the full k-points, this state lies 101 meV per Fe below parallel spins. In rougher runs, whose k-points may differ, another magnetic order lies only 1.8 meV per Fe above the one that is given, and has a gap in r²SCAN+U+rVV10 that is about 0.3 eV narrower. The list leaves out further states, from −87 up.", "The electrons with a U may settle in several states, and this is the lowest that a search found in this cell."]}}